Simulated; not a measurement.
{"formula": "BaMnSi2S6", "space_group": "C2/c", "property": "Bader charges", "method": {"name": "r²SCAN, with Bader's analysis of the density", "program": "our DFT code", "known_error": "In our tests on over 100 crystals, our DFT code's and VASP's mean charges of an element differed by 0.01 e in the median, and by about 0.3 e at most, in perchlorates, where our DFT code's match a calculation with all the electrons."}, "notes": ["Sites are numbered by element in the order of the structure's list, and are given only where an element's atoms differ by 0.05 e or more.", "A Bader charge is not an oxidation state: in a salt it's usually smaller, and in an alloy it also counts how the atoms share the space.", "Our own script averages the atoms' charges, and gives any maximum of the density on a bond between two like atoms of a non-metal or metalloid to those atoms.", "The remaining notes are on the crystal's structure and ground state.", "r²SCAN can choose the wrong magnetic order, or give one to a crystal that really has none."], "caution": "The crystal's structure or ground state is in some doubt; see the notes after the results.", "structure": {"cell": {"a": 12.43, "b": 11.466, "c": 6.672, "beta": 107.33}, "sites": [["Ba", "4e", 0, 0.1928, 0.25], ["Mn", "4e", 0, 0.607, 0.25], ["Si", "8f", 0.2181, 0.0903, 0.7738], ["S", "8f", 0.1071, 0.4285, 0.1364], ["S", "8f", 0.1383, 0.0276, 0.0062], ["S", "8f", 0.1583, 0.2586, 0.696]], "relaxed_in": "r²SCAN", "starting_structure": "a calculated one from the Alexandria database"}, "values": {"mean_charges_e": {"Ba": 1.53, "Mn": 1.31, "Si": 2.66, "S": -1.36}, "charges_of_unlike_sites_e": {"S1": -1.34, "S2": -1.39, "S3": -1.35}, "mean_basin_volumes_Å3": {"Ba": 25.8, "Mn": 12.3, "Si": 6.0, "S": 29.5}}, "ground_state": {"method": "r²SCAN", "program": "our DFT code", "energy_above_hull_meV_per_atom": 73, "magnetic_order": "antiferromagnetic"}, "notes_on_the_results": {"notes": ["The remaining notes are on the crystal's structure and ground state.", "Without a U, the gap in r²SCAN of a compound with moments on an open d shell can be several times too narrow."]}, "run_times": {"this_property": ["Our DFT code, r²SCAN single point with Bader charges (40 atoms, 54 k-points, spin-polarised): 69 s on 16 vCPUs (AMD EPYC)."]}}